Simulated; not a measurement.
{"formula": "CaGeSiO5", "space_group": "C2/c", "property": "point defect", "of": {"defect": "Li on Ca's site"}, "method": {"name": "HSE06 supercell at one k-point, with the atoms held where r²SCAN left them after a search in PBEsol, and corrected for its size", "program": "VASP 6.6.1, with our DFT code for the band gap and the permittivities, and pydefect 0.10.1 for the correction", "known_error": "Only two deep acceptors' levels were checked, which were 0.06 and 0.13 eV deeper than measured; it binds localised holes less deeply than our study in r²SCAN, by up to 2 eV in the widest gaps."}, "notes": ["Charges from +1 to −1 were calculated, in a supercell of 80 atoms whose images lie 9.6 Å apart. There, at one mean-value k-point, away from Γ, VASP relaxed ten defect structures with PBEsol, and then, with r²SCAN, the best at each charge that the defect held. A relaxation stops, often at its first step in the second functional, once it is predicted to gain under 4 meV more in the first or 8 meV in the second, and that gain is counted. One that runs out of steps may have up to 50 meV left. The size correction (after Kumagai and Oba) uses a static permittivity of 9.5 to 11.9 by axis.", "Only the nearest neighbours are listed, so longer bonds may be left out.", "The remaining notes are on the crystal's structure and ground state.", "The gap in r²SCAN is typically 20 to 30% too narrow, by our tests."], "caution": "Some of these results are doubtful; see the notes after them.", "structure": {"cell": {"a": 6.483, "b": 8.606, "c": 6.767, "beta": 113.52}, "sites": [["Ca", "4e", 0, 0.3326, 0.25], ["Ge", "4a", 0, 0, 0], ["Si", "4e", 0, 0.6843, 0.25], ["O", "4e", 0, 0.0714, 0.25], ["O", "8f", 0.1014, 0.2063, 0.6121], ["O", "8f", 0.1887, 0.433, 0.9148]], "relaxed_in": "r²SCAN", "starting_structure": "a calculated one from the Open Quantum Materials Database"}, "values": {"host_band_gap_eV": 5.72, "stable_charges": [0, -1], "further_charges_may_be_stable": true, "transition_levels": [{"charges": "0/-1", "above_valence_band_eV": 0.88, "below_conduction_band_eV": 4.85}]}, "ground_state": {"method": "r²SCAN", "program": "our DFT code", "energy_above_hull_meV_per_atom": 0, "magnetic_order": "none"}, "notes_on_the_results": {"notes": ["VASP then ran HSE06 on two of the defect's structures and on the perfect cell, with the atoms held. Those are the states that were stable in r²SCAN or might become so, and the hybrid hasn't tested any other charge. The valence-band top is the perfect cell's highest level, moved by r²SCAN's step from its k-point to the true top, and the gap of 5.7 eV is HSE06's by our DFT code.", "As the Fermi level rises through the gap, the defect's charge goes from 0 to −1. (0/−1) lies 0.88 eV above the valence-band top and 4.85 eV below the conduction-band bottom. No positive state was found to be stable in the gap (but no starting structure put a second hole into the first one's distortion).", "Counting from the valence-band top, the study from r²SCAN's energies, in the same gap, has (0/−1) at 1.55 eV. That study's energy at a charge of 0 isn't plain r²SCAN's, whose self-interaction tends to spread a carrier. The trapped hole's energy is taken from its orbital, as calculated in the same structure without that carrier.", "At a charge of −1, it has 4 O at 1.96 to 2.38 Å, where Ca had 7 O at 2.25 to 2.52 Å (of which 3 O are now 2.66 to 2.90 Å away), and lies 0.4 Å off the site. At a charge of 0, with one unpaired electron and 76% of the atoms' spin on one O, it has 4 O at 2.08 to 2.26 Å, where Ca had 7 O at 2.25 to 2.52 Å (of which 3 O are now 2.68 to 2.95 Å away), and lies 0.4 Å off the site.", "With self-interaction taken out, the study in r²SCAN traps a hole 1.55 eV from the valence-band top, at a charge of 0. Methods can differ by half an eV or more on such a carrier, even on one structure.", "HSE06 often makes so wide a gap too narrow, by a few tenths of an eV or, in the widest, by over 2 eV, so levels may lie further from one edge or both than is given, and one just inside the true gap may be missed."]}, "run_times": {"this_property": ["Our DFT code, r²SCAN single point (16 atoms, 63 k-points): 8 s on 4 vCPUs (AMD EPYC).", "Our DFT code, HSE06 single point with band energies (16 atoms, 30 k-points, bands at 1 k-point): 46 s on 16 vCPUs (AMD EPYC).", "Our DFT code, r²SCAN single point with band energies (16 atoms, 135 k-points, bands at 4 k-points): 15 s on 4 vCPUs (AMD EPYC).", "Our DFT code, r²SCAN DFPT Γ-point phonons, permittivity and Born charges with their ground state (16 atoms, 63 k-points, further k-points of its own for the field's response): 18 s on 16 vCPUs (AMD EPYC).", "pydefect, finite-size charge corrections, 17 runs: 2 to 5 s each on 4 vCPUs, summing to 48 s.", "Its runs, timed or not, include those on the perfect crystal, and the semilocal search for the defect's structures."]}}